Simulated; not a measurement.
{"formula": "LaRuGa6", "space_group": "P4/mmm", "property": "electric field gradients and quadrupole couplings", "method": {"name": "r²SCAN", "program": "dft", "known_error": "In our tests on 74 crystals, 83 quadrupole couplings of various elements lay typically 10% from the measured ones, and within 25% four times in five, though small ones can be far off."}, "notes": ["The gradients are for atoms at rest. Vzz is the tensor's principal value of largest size. A coupling is the size of eQVzz/h, for the isotope's tabulated quadrupole moment Q (Stone, IAEA, INDC(NDS)-0833, 2021). A site's number counts its element's sites in the structure's order."], "caution": "Some of these results are doubtful; see the notes after them.", "values": {"sites": {"La": {"Vzz_1e21_V_per_m2": 8.09, "asymmetry": 0.0, "isotope": "139La", "quadrupole_coupling_size_MHz": 40.3, "highest_NQR_line_MHz": 8.64}, "Ru": {"Vzz_1e21_V_per_m2": 2.03, "asymmetry": 0.0, "isotope": "101Ru", "quadrupole_coupling_size_MHz": 22.6, "highest_NQR_line_MHz": 6.79}, "Ga1": {"Vzz_1e21_V_per_m2": -1.49, "asymmetry": 0.0, "Vzz_axis": "along c (towards a neighbouring Ga)", "isotope": "69Ga", "quadrupole_coupling_size_MHz": 6.16, "highest_NQR_line_MHz": 3.08}, "Ga2": {"Vzz_1e21_V_per_m2": 7.93, "asymmetry": 0.35, "Vzz_axis": "at right angles to c", "isotope": "69Ga", "quadrupole_coupling_size_MHz": 32.8, "highest_NQR_line_MHz": 16.7}}}, "structure": {"cell": {"a": 4.291, "c": 8.18}, "sites": [["La", "1a", 0, 0, 0], ["Ru", "1b", 0, 0, 0.5], ["Ga", "2h", 0.5, 0.5, 0.1478], ["Ga", "4i", 0, 0.5, 0.3348]], "relaxed_in": "r²SCAN", "starting_structure": "a calculated one from the Open Quantum Materials Database"}, "ground_state": {"method": "r²SCAN", "program": "dft", "energy_above_hull_meV_per_atom": 75, "magnetic_order": "none"}, "notes_on_the_results": {"notes": ["By Löwdin's projections, Ga1's p orbital along the axis of Vzz holds 0.75 electrons, and the two across it 0.75 each on average; Ga2's p orbital along the axis of Vzz holds 0.56 electrons, and the two across it 0.70 each on average. These counts move charge from anions to cations, so they compare only between sites with like neighbours, and to about 0.03 electron. In our tests an imbalance of under 0.2 electron followed the gradient poorly.", "At La and Ru, a coarser mesh of k-points may change the gradient by up to a quarter, or by 0.04 × 10²¹ V/m² where it is small."]}, "run_times": {"this_property": ["r²SCAN single point with electric field gradients (8 atoms, 2,700 k-points): 19 s on 16 vCPUs (Intel Xeon).", "r²SCAN single point with electric field gradients (8 atoms, 1,210 k-points): 37 s on 4 vCPUs (Intel Xeon).", "r²SCAN single point (8 atoms, 576 k-points): 31 s on 4 vCPUs (Intel Xeon).", "Together these used 9.6 vCPU-minutes."]}}